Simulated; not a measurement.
{"formula": "Ba2La4CuPtO10", "space_group": "Cmmm", "property": "effective masses", "method": {"name": "r²SCAN without spin–orbit coupling or phonons, as the bare bands' conductivity masses, averaged over each edge's carriers at 300 K", "program": "The DFT code and BoltzTraP2 26.3.1", "known_error": "We have no test on magnets or on bands as narrow as its electrons' and holes', whose masses depend strongly on the functional, and whose real carriers often hop as small polarons."}, "notes": ["A carrier's mass is the harmonic mean over directions.", "The distance to the next band is the least at one k-point, among the states within 0.1 eV of the edge.", "A density-of-states mass is that of one band with both spins which would hold as many carriers.", "Spin–orbit coupling on its heavy atoms can change the masses markedly.", "The moments are held in their order, which a real crystal may have lost at 300 K. Another order, even of nearly the same energy, can halve or double a heavy mass.", "Values are capped at 50 mₑ. A heavier mass is only rough, and the interpolation's noise can make it far too light.", "Coordinates of k are in the reciprocal axes of the conventional cell.", "The remaining notes are on the crystal's structure and ground state.", "r²SCAN binds monovalent Cu in oxides too weakly against divalent Cu and the metal, by about 0.1 eV for each Cu atom in our test against measurement. So it makes Cu₂O unstable against CuO and Cu, though the real one is stable.", "r²SCAN can choose the wrong magnetic order, or give one to a crystal that really has none."], "caution": "Some of these results are doubtful; see the notes after them.", "structure": {"cell": {"a": 9.699, "b": 9.761, "c": 5.899}, "sites": [["Ba", "4e", 0.25, 0.25, 0], ["La", "4h", 0.1725, 0, 0.5], ["La", "4j", 0, 0.3229, 0.5], ["Cu", "2a", 0, 0, 0], ["Pt", "2b", 0.5, 0, 0], ["O", "4f", 0.25, 0.25, 0.5], ["O", "8n", 0, 0.1374, 0.2391], ["O", "8o", 0.3561, 0, 0.2441]], "relaxed_in": "r²SCAN", "starting_structure": "a calculated one from the Materials Project"}, "values": {"electron_mass_mₑ": 26, "electron_masses_by_direction_mₑ": {"along b": 12, "along c": 35, "along a": "over 50"}, "electron_density_of_states_mass_mₑ": 15, "effective_density_of_conduction_states_at_300_K_per_cm3": 1.5e+21, "conduction_bottom_at": "Γ", "distance_to_the_next_conduction_band_of_its_spin_eV": 1.21, "distance_to_the_conduction_bottom_of_the_other_spin_eV": 1.15, "hole_mass_mₑ": 4.1, "hole_masses_by_direction_mₑ": {"along c": 2.2, "along b": 4.8, "along a": 12}, "hole_density_of_states_mass_mₑ": 5.4, "effective_density_of_valence_states_at_300_K_per_cm3": 3.2e+20, "valence_top_at": "zone-boundary point k = (0, 0, 0.5)", "distance_to_the_next_valence_band_of_its_spin_eV": 0.01, "distance_to_the_valence_top_of_the_other_spin_eV": 0.06}, "ground_state": {"method": "r²SCAN", "program": "dft", "energy_above_hull_meV_per_atom": 1, "magnetic_order": "ferromagnetic", "kind_of_order_is_decided_in_this_method": false}, "notes_on_the_results": {"notes": ["Electrons, whose edge lies at Γ: 11.6 mₑ along b, 34.9 along c and 390 along a, with a harmonic mean of 25.6. Their density-of-states mass, that of one band with both spins which would hold as many carriers as all their valleys do, is 15.1 mₑ. At the edge's own wavevector, the next band of its spin lies 1.21 eV higher. Among the states within 0.1 eV of the edge, that vertical distance is no smaller. The other spin's edge lies about 1.15 eV higher.", "HSE06 puts the conduction bottom near k = (0.16, 0.56, 0.34), so the electrons' masses may differ from these.", "HSE06 puts the valence top at zone-boundary point k = (0, 1, 0.5), so the holes' masses may differ from these.", "The gap of these bands, 1.52 eV, is well under HSE06's, 3.33, but HSE06 can overstate the gaps of such compounds, so either may be the nearer.", "The remaining notes are on the crystal's structure and ground state.", "The magnetic order is undecided, since the lowest states are too close to rank with confidence.", "The gap depends on the order: in r²SCAN and on the same k-points, another state, with opposed spins and no net moment, has a gap that is 0.05 eV wider.", "Without a U, the gap in r²SCAN of a compound with moments on an open d shell can be several times too narrow."]}, "run_times": {"this_property": ["r²SCAN single point with band energies, 7 runs (18 atoms, 128 k-points, spin-polarised): from 16 s (bands at 1 k-point) to 67 s (bands at 320 k-points) on 16 vCPUs (AMD EPYC), summing to 4.7 min.", "BoltzTraP2, band interpolation and Boltzmann transport (18 atoms, 8 bands, 652 irreducible k-points): 27 s on 4 vCPUs (AMD EPYC).", "Together these used 78 vCPU-minutes."]}}